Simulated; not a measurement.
{"formula": "FeAl2Cl8", "space_group": "C2/m", "property": "effective masses", "method": {"name": "r²SCAN+U+rVV10 without spin–orbit coupling or phonons, as the bare bands' conductivity masses, averaged over each edge's carriers at 300 K", "program": "The DFT code and BoltzTraP2 26.3.1"}, "notes": ["A carrier's mass is the harmonic mean over directions.", "The distance to the next band is the least at one k-point, among the states within 0.1 eV of the edge.", "The moments are held in their order, which a real crystal may have lost at 300 K. Another order, even of nearly the same energy, can halve or double a heavy mass.", "Values are capped at 50 mₑ. A heavier mass is only rough, and the interpolation's noise can make it far too light.", "These masses can depend strongly on the U, and with the same U two codes differed by a quarter in one of our tests. Real carriers in such a crystal may hop as small polarons, which are left out.", "The remaining notes are on the crystal's structure and ground state.", "In our tests on five chlorides and bromides, the gap in r²SCAN with a U was up to 1.5 eV too narrow.", "r²SCAN+U+rVV10 can choose the wrong magnetic order, or give one to a crystal that really has none."], "caution": "Some of these results are doubtful; see the notes after them.", "values": {"electron_mass_mₑ": "over 50", "electron_masses_by_direction_mₑ": {"at 23° from c": "over 50", "along b": "over 50", "along [101]": "over 50"}, "electron_density_of_states_mass_mₑ": 24, "effective_density_of_conduction_states_at_300_K_per_cm3": 2.9e+21, "distance_to_the_next_conduction_band_of_its_spin_eV": 0.16, "hole_mass_mₑ": "over 50", "hole_masses_by_direction_mₑ": {"along b": "over 50", "at 22° from c": "over 50", "along [101]": "over 50"}, "hole_density_of_states_mass_mₑ": 21, "effective_density_of_valence_states_at_300_K_per_cm3": 2.3e+21, "distance_to_the_next_valence_band_of_its_spin_eV": 0.35}, "structure": {"cell": {"a": 12.54, "b": 7.534, "c": 5.905, "beta": 93.97}, "sites": [["Fe", "2a", 0, 0, 0], ["Al", "4i", 0.1766, 0, 0.63], ["Cl", "4i", 0.167, 0, 0.2609], ["Cl", "4i", 0.3392, 0, 0.7374], ["Cl", "8j", 0.0874, 0.2209, 0.7595]], "relaxed_in": "r²SCAN+U+rVV10 (U = 2.5 eV on Fe)", "starting_structure": "a calculated one from the Alexandria database"}, "ground_state": {"method": "r²SCAN+U+rVV10", "program": "dft", "energy_above_hull_meV_per_atom": 27, "magnetic_order": "antiferromagnetic", "kind_of_order_is_decided_in_this_method": false}, "notes_on_the_results": {"notes": ["Electrons: 790 mₑ at 23° from c, 1000 along b and 1600 along [101], with a harmonic mean of 1000. Their density-of-states mass, with all bands and valleys, is 23.8 mₑ. At the edge's own wavevector, the next band of its spin lies 0.19 eV higher. Among the states within 0.1 eV of the edge, that vertical distance falls to about 0.16 eV.", "Holes: 97 mₑ along b, 140 at 22° from c and 690 along [101], with a harmonic mean of 160. Their density-of-states mass, with all bands and valleys, is 20.6 mₑ. At the edge's own wavevector, the next band of its spin lies 0.40 eV lower. Among the states within 0.1 eV of the edge, that vertical distance falls to about 0.35 eV.", "The magnetic cell is twice as large as the crystal's primitive cell. That folds the bands, so the next band can be the same one, brought from another wavevector.", "The remaining notes are on the crystal's structure and ground state.", "The crystal's relaxation moved far from the starting structure.", "The magnetic order is undecided, since the lowest states are too close to rank with confidence.", "The gap depends on the order: in r²SCAN+U+rVV10 and on the same k-points, another state, with a net moment of 4.0 μB per formula unit, has a gap that is 0.09 eV narrower."], "on_the_method": {"known_error": "We have no test on magnets or on bands as narrow as its electrons' and holes', whose masses depend strongly on the functional and the U, and whose real carriers often hop as small polarons."}}, "run_times": {"this_property": ["r²SCAN+U+rVV10 single point with band energies, 5 runs (22 atoms, 75 k-points, spin-polarised): from 8 s (bands at 2 k-points) to 2.2 min (bands at 320 k-points) on 16 vCPUs, summing to 5.7 min.", "BoltzTraP2, band interpolation and Boltzmann transport (22 atoms, 10 bands, 32 irreducible k-points): 3 s on 4 vCPUs (AMD EPYC).", "Together these used 91 vCPU-minutes."]}}